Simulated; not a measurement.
{"formula": "In3AlAs4", "space_group": "P-43m", "property": "a dopant's or impurity's charge states, levels and formation energy", "of": {"defect": "B on In's site"}, "series": ["Guests on In's site in In3AlAs4 (P-43m)", "B on In's site in different crystals"], "results": {"r²SCAN+rVV10": {"method": {"name": "r²SCAN+rVV10 supercell at one k-point, searched from several starting structures in PBEsol, corrected for its size, and set against HSE06's band edges, with the energies of the states that are stable or nearly so from a larger supercell of 96 atoms at four k-points", "program": "VASP 6.6.1 for the supercells and the alignment of the band edges, and our DFT code for the host's permittivities, gap in HSE06 and competing phases, with our own scripts for the search, the relaxations and the size correction", "known_error": "As it's run here, against 16 measured levels of s and p elements on a site (12 in Si or Ge), this method was 0.09 eV off on average, or 7% of the gap (34% at worst), where guessing mid-gap is 31% off. That passed our mark. It gave no value for 2 more. The tests of the method as it's run here weren't blind: the calculation, and our rules for which values count, were refined after results on those cases had been seen, though nothing was fitted to them. Formation energies were checked only for 8 interstitial 3d metals in Si, and were 0.43 eV (16%) from measured ones on average, and mostly too low.", "formation_energies": "They are VASP's, all raised by 0.02 eV, which is our DFT code's difference from it on single points at a charge of 0, each with its own elements. That is because VASP's PAW files here are lighter."}, "values": {"host_band_gap_in_HSE06_eV": 1.04, "stable_charges": [0], "transition_levels": [], "formation_energy_with_fermi_level_at_valence_band_top_eV": {"0": 1.53}, "formation_energy_with_fermi_level_in_mid_gap_eV": 1.53, "growth_for_these_energies": {"favours_the_defect": "most", "chemical_potentials_from_elements_at_0_K_eV": {"B": -0.24, "In": -0.72}, "in_equilibrium_with": ["the phases into which the crystal would decompose, in its place", "elemental As", "solid B₆As from the Materials Project", "solid InAs from the Materials Project"]}}, "bader_charges": {"method": "Bader's partition of r²SCAN+rVV10's density in our DFT code, on VASP's structures and spins, in units of e. They are usually much smaller than formal charges.", "by_the_cell's_charge": {"0": {"guest": 0.25, "atom_that_it_replaces": 0.84, "nearest_neighbours": [{"element": "As", "count": 4, "mean_charge": -0.94, "in_the_perfect_crystal": -1.15}]}}}, "second_code": {"method": "Our DFT code repeated the stable states in r²SCAN+rVV10 as single points on VASP's structures and spins, with its own PAW files and its own energies of the elements. It then searched each for a lower electronic state, with the spin free and the atoms held. The structures, the band edges, any change in a larger supercell and any hydrogen-like estimate are taken from the first calculation, so those aren't checked.", "formation_energy_from_the_elements_in_mid_gap": {"VASP_eV": 1.99, "dft_eV": 2.01, "difference_as_percent": 1.0}, "search_by_charge": {"0": "It found no state more than 0.05 eV lower."}}}, "HSE06": {"method": {"name": "HSE06 supercell at one k-point, with the atoms relaxed from where r²SCAN+rVV10 left them after a search in PBEsol, and corrected for its size, with r²SCAN+rVV10's changes of energy in a larger supercell of 96 atoms at four k-points", "program": "Our DFT code, after the semilocal runs in VASP 6.6.1, with our own scripts for the search, the relaxations and the size correction", "known_error": "As it's run here, against 18 measured levels of s and p elements on a site (13 in Si or Ge), this method was 0.08 eV off on average, or 9% of the gap (36% at worst), and mostly too high, where guessing mid-gap is 32% off. That passed our mark. The tests of the method as it's run here weren't blind: the calculation, and our rules for which values count, were refined after results on those cases had been seen, though nothing was fitted to them."}, "values": {"host_band_gap_eV": 1.04, "stable_charges": [0], "transition_levels": []}}, "DD-RSH-CAM": {"method": {"name": "DD-RSH-CAM supercell at one k-point, with the atoms relaxed from where r²SCAN+rVV10 left them after a search in PBEsol, and corrected for its size, with r²SCAN+rVV10's changes of energy in a larger supercell of 96 atoms at four k-points", "program": "Our DFT code, after the semilocal runs in VASP 6.6.1, with our own scripts for the search, the relaxations and the size correction", "known_error": "As it's run here, against 16 measured levels of s and p elements on a site (13 in Si or Ge), this method was 0.10 eV off on average, or 10% of the gap (42% at worst), and mostly too high, where guessing mid-gap is 31% off. That passed our mark. It gave no value for 2 more. The tests of the method as it's run here weren't blind: the calculation, and our rules for which values count, were refined after results on those cases had been seen, though nothing was fitted to them."}, "values": {"host_band_gap_eV": 1.15, "stable_charges": [0], "transition_levels": []}}}, "agreement": "The functionals r²SCAN+rVV10, HSE06 and DD-RSH-CAM agree that this defect stays neutral, with no donor or acceptor level. These results aren't independent: the hybrids start from r²SCAN+rVV10's structures and spins, or from each other's, and try no other charge, and r²SCAN+rVV10 takes HSE06's band edges.", "formation_energy_from_the_elements_in_mid_gap": {"about": "The guest comes from its element at 0 K, and any atom that it replaces returns to its own, so no compound limits their chemical potentials. The Fermi level is in the middle of HSE06's gap, and each method has its own lowest charge there. The elements have r²SCAN's structures and magnetic orders in each method, but for weak moments and moves worth under 0.05 eV, and any change that r²SCAN found in a larger supercell is added in each. Unless it's noted otherwise, the r²SCAN and rev-vdW-DF2 values are VASP's, shifted by our DFT code's difference from it on single points in r²SCAN. The HSE06 value comes from the same code and supercells as its levels, with no dispersion forces. The rev-vdW-DF2 value comes from single points in VASP on r²SCAN's structures and spins, at each charge within 0.5 eV of the lowest in r²SCAN. HSE06's and rev-vdW-DF2's formation energies haven't been checked against measurements.", "r²SCAN+rVV10": {"program": "VASP, shifted towards our DFT code", "charge": 0, "energy_eV": 2.01}, "HSE06": {"program": "our DFT code", "charge": 0, "energy_eV": 1.93, "by_charge_with_fermi_level_at_valence_band_top_eV": {"0": 1.93}}, "rev-vdW-DF2": {"program": "VASP, shifted towards our DFT code", "charge": 0, "energy_eV": 1.34}, "agreement": {"on_the_sign": "they agree", "spread_eV": 0.67, "spread_as_percent_of_the_mean_size": 38}}, "explaining_quantities": {"about": "These are for the first supercell, and the charges that came out stable, except those whose energy is only an estimate. Each functional relaxes from the last one's structure, and stops once it's predicted to gain under 8 meV more (16 in r²SCAN, after its first step), so distances may be a few hundredths of an Å off its own minimum, or still the last one's. One k-point can split bonds that should be equal, by as much as 6% for a soft centre in a narrow gap, and so a splitting of that size doesn't show a real distortion. A guest's move off its site may be false too. Orbitals are Kohn–Sham ones at the supercell's one k-point, which misses the band edges, and count from that functional's own valence-band top with no correction for the cell's charge, so they aren't transition levels. The nearest atoms needn't all be bonded.", "host_band_edges_on_r²SCAN+rVV10's_structure_with_the_mean_potentials_aligned": {"r²SCAN+rVV10": {"valence_band_top_eV": 0.0, "conduction_band_bottom_eV": 0.74}, "HSE06": {"valence_band_top_eV": -0.17, "conduction_band_bottom_eV": 0.87}}, "host_static_permittivity_in_r²SCAN_principal_values": [13.6, 13.6, 13.6], "r²SCAN+rVV10": {"moments_and_shares": "within VASP's atomic spheres", "nearest_atoms_of_the_replaced_atom_Å": {"As": [2.62, 2.62, 2.63, 2.62]}, "by_charge": {"0": {"nearest_atoms_Å": {"As": [2.17, 2.17, 2.17, 2.18]}, "guest_off_its_site_Å": 0.02, "largest_move_of_a_host_atom_Å": 0.46, "the_cell's_moment_μB": 0, "highest_filled_orbital": {"eV": -0.4, "percent_on_the_guest": 0}, "lowest_empty_orbital": {"eV": 1.86, "percent_on_the_guest": 7}}}}, "HSE06": {"moments_and_shares": "Hirshfeld's and Voronoi's, in our DFT code", "nearest_atoms_of_the_replaced_atom_Å": {"As": [2.62, 2.62, 2.63, 2.62]}, "by_charge": {"0": {"no_atom_moved_in_this_functional": true, "nearest_atoms_Å": {"As": [2.17, 2.17, 2.17, 2.18]}, "guest_off_its_site_Å": 0.02, "largest_move_of_a_host_atom_Å": 0.46, "the_cell's_moment_μB": 0, "highest_filled_orbital": {"eV": -0.44, "percent_on_the_guest": 0}, "lowest_empty_orbital": {"eV": 2.23, "percent_on_the_guest": 5}}}}, "DD-RSH-CAM": {"moments_and_shares": "Hirshfeld's and Voronoi's, in our DFT code", "nearest_atoms_of_the_replaced_atom_Å": {"As": [2.62, 2.62, 2.63, 2.62]}, "by_charge": {"0": {"no_atom_moved_in_this_functional": true, "nearest_atoms_Å": {"As": [2.17, 2.17, 2.17, 2.18]}, "guest_off_its_site_Å": 0.02, "largest_move_of_a_host_atom_Å": 0.46, "the_cell's_moment_μB": 0, "highest_filled_orbital": {"eV": -0.43, "percent_on_the_guest": 0}, "lowest_empty_orbital": {"eV": 2.3, "percent_on_the_guest": 5}}}}}, "structure": {"host": {"relaxed_in": "r²SCAN+rVV10", "relaxed_by": "our DFT code", "cell": {"a": 5.973}, "sites": [["In", "3c", 0, 0.5, 0.5], ["Al", "1a", 0, 0, 0], ["As", "4e", 0.2392, 0.2392, 0.2392]], "starting_structure": "an ordered model of a disordered alloy, made by putting other elements into a structure from the Materials Project or the Crystallography Open Database and relaxing it with the learned potential PET-OMat"}, "defect_in_r²SCAN+rVV10": {"supercell_vectors_Å": [[-5.973, -5.973, 5.973], [-5.973, 5.973, 5.973], [-5.973, 0.0, -11.945]], "the_16_nearest_atoms_from_the_guest_by_charge_Å": {"0": [["As", -1.19, -1.28, 1.28], ["As", -1.19, 1.28, -1.28], ["As", 1.19, 1.28, 1.28], ["As", 1.2, -1.28, -1.29], ["Al", 0.04, -2.88, 2.86], ["Al", -0.04, 2.87, 2.88], ["Al", -0.03, -2.88, -2.87], ["Al", 0.04, 2.86, -2.89], ["In", -2.91, 2.87, 0.02], ["In", 2.92, 2.86, -0.03], ["In", 2.92, -0.02, 2.87], ["In", -2.91, -0.02, -2.89], ["In", -2.9, -2.9, -0.01], ["In", 2.91, -2.9, -0.01], ["In", -2.91, 0.0, 2.91], ["In", 2.92, 0.0, -2.92]]}}}, "notes": {"on all the methods": ["Charges from +2 to −2 were calculated, in a supercell of 48 atoms whose images lie 10.3 Å apart. There, at one mean-value k-point, away from Γ, VASP relaxed 21 defect structures with PBEsol, and then, with r²SCAN+rVV10, the best at each charge that the defect held. A relaxation stops, often at its first step in the second functional, once it is predicted to gain under 4 meV more in the first or 8 meV in the second (16 after its first step), and that gain is counted. One that runs out of steps may have up to 50 meV left. The size correction (after Kumagai and Oba) uses a static permittivity of 13.6. Of the structures in PBEsol, 4 began from random distortions, at a charge of 0. Where PBEsol left other forms near the best there, the lowest few were relaxed in r²SCAN+rVV10 too. That stage found no clearly lower state that is counted.", "At a charge of 0, it has 4 As at 2.17 Å, where In had 4 As at 2.63 Å.", "An electron that might trap itself beside it wasn't sought.", "Only the nearest neighbours are listed, so longer bonds may be left out.", "Every value leaves out spin–orbit coupling, which in r²SCAN+rVV10 narrows the host's gap by 0.10 eV (14%).", "The host was relaxed with its symmetry kept. On a coarser k-mesh that both codes took, VASP's gap with the supercell's PAW files differs from our DFT code's in HSE06 by −0.013 eV (−1.3%), and in DD-RSH-CAM by −0.074 eV (−6.4%). The conduction-band bottom is set by our DFT code's gap, so depths below it from VASP's cells would change by as much against VASP's own.", "DD-RSH-CAM's share of exact exchange comes from the electronic permittivity in r²SCAN, and wasn't made self-consistent. Fitted to the screening in the random-phase approximation on r²SCAN's bands, its inverse range is 1.17 Å⁻¹.", "The search can still miss a lower structure. In 91 settled defects of a random sample, twelve further random starting structures at each charge that they held lowered the least energy at some Fermi level by over 0.1 eV in 11, in r²SCAN's first supercell. The median of those falls was 0.4 eV (17% of the gap), and the largest 1.9 eV. Counting unstable charges too, 27 of 424 states fell by over 0.1 eV. This record's values include no such further random structures.", "To scale any error here, 0.1 eV is 9.6% of this crystal's gap in HSE06. The tests and other runs of ours that the methods' notes cite mostly used earlier builds of the programs."], "on r²SCAN+rVV10": ["Aligned by the mean electrostatic potential, HSE06's valence-band top lies 0.17 eV below r²SCAN+rVV10's, and its conduction-band bottom 0.12 eV above r²SCAN+rVV10's, whose gap is 0.74 eV with the supercell's settings. Unless it is said below, a deep level stays put while those edges move, so its depth changes by that edge's shift.", "With r²SCAN+rVV10, VASP also relaxed the states that are stable or nearly so in a larger supercell, of 96 atoms whose images lie 14.6 Å apart, and corrected them likewise. That changed their energies by +0.06 eV at 0. In that cell they and the perfect crystal were last relaxed with four k-points in place of one, which by itself changed their energies by up to 0.01 eV. The results include those changes, while the structures are the first cell's. Any other charge takes the change of the nearest one that was repeated. Counting from the valence-band top, the first cell alone gave no level in the gap.", "The defect is neutral at every Fermi level, with no level in the gap.", "These energies put the crystal 8 meV per atom above its competing phases of other formulas, which is within the functional's error, so it is taken as level with them, which narrows the chemical potentials' range or fixes them.", "With the Fermi level at the valence-band top, the formation energy is 2.81 eV at a charge of +2. By these runs that charge is never stable, and in a larger cell the defect may not keep it.", "The chemical potentials rest on energies at 0 K in r²SCAN+rVV10, by our DFT code, of the elements, the host and any competing phases, each relaxed within its symmetry and searched for lower magnetic states in small cells. Those phases were picked from lists of known and predicted crystals by earlier calculations and learned potentials' estimates, so one may have been missed. Unmeasured cells that seem to be only the host with a little of the guest weren't counted."], "on HSE06": ["Our DFT code then relaxed the perfect cell and two of the defect's structures in HSE06, on the same lattice but without dispersion forces. The perfect cell's atoms hardly moved. The valence-band top and the gap of 1.04 eV are HSE06's by our DFT code for the crystal's own cell, whose atoms were relaxed likewise, but on a k-mesh and with its symmetry kept. That hardly changed the gap.", "At each structure's end our DFT code searched for a lower electronic state, with the net spin free. The atoms were held in that search, so it can miss a state that is lower only once they have moved. For the states that count it found none more than 0.03 eV lower.", "With r²SCAN+rVV10, VASP also relaxed the states that are stable or nearly so in a larger supercell, of 96 atoms whose images lie 14.6 Å apart, and corrected them likewise. That changed their energies by +0.06 eV at 0. In that cell they and the perfect crystal were last relaxed with four k-points in place of one, which by itself changed their energies by up to 0.01 eV. HSE06 wasn't run in that cell, and its energies at those charges are given the same changes. Any other charge takes the change of the nearest one that was repeated.", "The defect is neutral at every Fermi level, with no level found in the gap. No positive state was found to be stable in the gap. No negative state was found to be stable in the gap.", "Counting from the valence-band top, the study from r²SCAN+rVV10's energies, in the same gap, has no level in the gap.", "The defect's own relaxation in HSE06 gained 0.02 eV at +2 and 0.00 eV at 0."], "on DD-RSH-CAM": ["Our DFT code then relaxed the perfect cell and two of the defect's structures in DD-RSH-CAM, on the same lattice but without dispersion forces. The perfect cell's atoms hardly moved. The valence-band top and the gap of 1.15 eV are DD-RSH-CAM's by our DFT code for the crystal's own cell, whose atoms were relaxed likewise, but on a k-mesh and with its symmetry kept. That hardly changed the gap. DD-RSH-CAM's share of exact exchange falls from 100% at short range to 9% at long range, which is the inverse of the crystal's electronic permittivity, and is half way between at 0.4 Å.", "At each structure's end our DFT code searched for a lower electronic state, with the net spin free. The atoms were held in that search, so it can miss a state that is lower only once they have moved. For the states that count it found none more than 0.03 eV lower.", "With r²SCAN+rVV10, VASP also relaxed the states that are stable or nearly so in a larger supercell, of 96 atoms whose images lie 14.6 Å apart, and corrected them likewise. That changed their energies by +0.06 eV at 0. In that cell they and the perfect crystal were last relaxed with four k-points in place of one, which by itself changed their energies by up to 0.01 eV. DD-RSH-CAM wasn't run in that cell, and its energies at those charges are given the same changes. Any other charge takes the change of the nearest one that was repeated.", "The defect is neutral at every Fermi level, with no level found in the gap. No positive state was found to be stable in the gap. No negative state was found to be stable in the gap.", "Counting from the valence-band top, the study from r²SCAN+rVV10's energies, in HSE06's gap of 1.0 eV, has no level in the gap.", "The defect's own relaxation in DD-RSH-CAM gained 0.01 eV at +2 and 0.00 eV at 0."]}, "run_times": ["HSE06 single point, with a search for lower states, in our DFT code (48 atoms): 430 s on 8 vCPUs (Intel Xeon).", "HSE06 relaxation, with a search for lower states, in our DFT code, 3 runs (48 atoms): 171 to 231 s each on 8 vCPUs (AMD EPYC, Intel Xeon).", "HSE06 band edges of the host in our DFT code (8 atoms): 7 s on 16 vCPUs (AMD EPYC).", "HSE06 relaxation of the host's own cell in our DFT code (8 atoms): 22 s on 8 vCPUs (Intel Xeon).", "HSE06 band edges of the host in our DFT code (8 atoms): 18 s on 8 vCPUs (AMD EPYC).", "DD-RSH-CAM single point, with a search for lower states, in our DFT code (48 atoms): 754 s on 8 vCPUs (Intel Xeon).", "DD-RSH-CAM relaxation, with a search for lower states, in our DFT code, 3 runs (48 atoms): 220 to 306 s each on 8 vCPUs (Intel Xeon).", "DD-RSH-CAM band edges of the host in our DFT code (8 atoms): 8 s on 16 vCPUs (AMD EPYC).", "DD-RSH-CAM relaxation of the host's own cell in our DFT code (8 atoms): 57 s on 8 vCPUs (Intel Xeon).", "DD-RSH-CAM band edges of the host in our DFT code (8 atoms): 63 s on 8 vCPUs (Intel Xeon).", "HSE06 single point of a reference in our DFT code, 2 runs (1 to 12 atoms): 15 to 18 s each on 8 vCPUs (AMD EPYC).", "r²SCAN+rVV10 single point, with a search for lower states, in our DFT code, 2 runs (48 atoms): 44 to 49 s each on 8 vCPUs (AMD EPYC).", "r²SCAN+rVV10 single point of a reference in our DFT code, 2 runs (1 to 12 atoms): 3 to 4 s each on 8 vCPUs (AMD EPYC)."]}